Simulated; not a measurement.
{"formula": "MnGeOSe", "space_group": "P4/nmm", "property": "electric field gradients and quadrupole couplings", "method": {"name": "r²SCAN+rVV10", "program": "dft", "known_error": "In our tests on 74 crystals, none a known magnet or with a U, 83 quadrupole couplings lay typically 10% from the measured ones, but small ones can be far off, and in four salts with nearly degenerate d orbitals Fe's Mössbauer splittings were mostly 1.6 to 3 times too large."}, "notes": ["The gradients are for atoms at rest. Vzz is the tensor's principal value of largest size. A coupling is the size of eQVzz/h, for the isotope's tabulated quadrupole moment Q (Stone, IAEA, INDC(NDS)-0833, 2021).", "The gradients are those of the magnetic state, whose order, uneven filling of the orbitals or slight distortion can give a site a gradient or an asymmetry that the structure's symmetry forbids. Where it makes a site's atoms differ, the largest is given. An NQR line leaves out the hyperfine field of that order, which would split it.", "The remaining notes are on the crystal's structure and ground state.", "Without a U, the gap in r²SCAN+rVV10 of a compound with moments on an open d shell can be several times too narrow.", "r²SCAN+rVV10 can choose the wrong magnetic order, or give one to a crystal that really has none."], "caution": "The crystal's structure or ground state is in some doubt; see the notes after the results.", "values": {"sites": {"Mn": {"Vzz_1e21_V_per_m2": -2.94, "asymmetry": 0.06, "Vzz_axis": "along c (towards a neighbouring O)", "isotope": "55Mn", "quadrupole_coupling_size_MHz": 23.5, "highest_NQR_line_MHz": 7.04}, "Ge": {"Vzz_1e21_V_per_m2": -33.3, "asymmetry": 0.0, "isotope": "73Ge", "quadrupole_coupling_size_MHz": 158, "highest_NQR_line_MHz": 26.3}, "O": {"Vzz_1e21_V_per_m2": 3.55, "asymmetry": 0.0, "isotope": "17O", "quadrupole_coupling_size_MHz": 2.19, "highest_NQR_line_MHz": 0.658}, "Se": {"Vzz_1e21_V_per_m2": 3.01, "asymmetry": 0.41}}}, "structure": {"origin_choice": 2, "cell": {"a": 5.068, "c": 6.563}, "sites": [["Mn", "2c", 0.25, 0.25, 0.1238], ["Ge", "2c", 0.25, 0.25, 0.6788], ["O", "2c", 0.25, 0.25, 0.4208], ["Se", "2a", 0.75, 0.25, 0]], "relaxed_in": "r²SCAN+rVV10", "starting_structure": "a calculated one from the Open Quantum Materials Database"}, "ground_state": {"method": "r²SCAN+rVV10", "program": "dft", "energy_above_hull_meV_per_atom": 444, "magnetic_order": "antiferromagnetic"}, "notes_on_the_results": {"notes": ["By Löwdin's projections, Mn's d orbitals hold 5.35 electrons, and dxy + dx²−y² − (dxz + dyz)/2 − dz² is +0.03, with z along the axis of Vzz. These counts move charge from anions to cations, so they compare only between sites with like neighbours, and to about 0.03 electron. A positive imbalance makes Vzz more positive, but uneven p orbitals, which aren't counted, often outweigh it.", "The remaining notes are on the crystal's structure and ground state.", "Another structure of this formula, one from OQMD in space group Pca2_1, lies 267 meV per atom below the crystal.", "In its magnetic order, a distortion strains the crystal by up to 0.2%, which is averaged out in the structure that is given."]}, "run_times": {"this_property": ["r²SCAN+rVV10 single point with electric field gradients (16 atoms, 108 k-points, spin-polarised): 20 s on 16 vCPUs (AMD EPYC).", "r²SCAN+rVV10 single point (16 atoms, 108 k-points, spin-polarised): 28 s on 16 vCPUs (AMD EPYC).", "Together these used 13 vCPU-minutes."]}}